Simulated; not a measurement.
{"formula": "Ti2Se", "space_group": "Pnma", "property": "a calculation that gave no result", "of": {"calculation": "the Boltzmann equation for a metal", "settings": {"spin-orbit": false, "functional": "PBEsol"}}, "method": {"name": "An attempt at harmonic phonons and their coupling to the electrons by linear response in PBEsol, without spin–orbit coupling, and then at the Boltzmann equation", "program": "dft"}, "notes": ["The remaining notes are on the crystal's structure and ground state.", "A real form can lie above another if it is made at high pressure or temperature. DFT can also misrank two forms, as r²SCAN puts rutile above anatase, and hcp Co above bcc."], "structure": {"cell": {"a": 17.785, "b": 3.46, "c": 9.491}, "sites": [["Ti", "4c", 0.0132, 0.25, 0.1106], ["Ti", "4c", 0.1068, 0.25, 0.8477], ["Ti", "4c", 0.1595, 0.25, 0.5389], ["Ti", "4c", 0.2724, 0.25, 0.2522], ["Ti", "4c", 0.3547, 0.25, 0.5802], ["Ti", "4c", 0.4688, 0.25, 0.888], ["Se", "4c", 0.1278, 0.25, 0.2796], ["Se", "4c", 0.2383, 0.25, 0.9672], ["Se", "4c", 0.4251, 0.25, 0.1593]], "relaxed_in": "r²SCAN", "starting_structure": "a calculated one from the Materials Project"}, "ground_state": {"method": "r²SCAN", "program": "dft", "energy_above_hull_meV_per_atom": 6, "magnetic_order": "none"}, "notes_on_the_results": {"notes": ["No value is given. The calculation needed more memory than a run is given here. For the linear response, the crystal was first relaxed again in PBEsol, where its volume is 3.0% smaller. It's in PBEsol since the DFT code's linear response in r²SCAN could have outlasted the time that we give a run.", "The remaining notes are on the crystal's structure and ground state.", "The crystal lies 6 meV per atom above another structure of this formula, a measured one (COD 8103791) in space group Pnnm."]}, "run_times": {"this_calculation": ["PBEsol single point (36 atoms, 16 k-points): 13 s on 4 vCPUs (Intel Xeon).", "PBEsol single point (36 atoms, 160 k-points): 49 s on 16 vCPUs (AMD EPYC).", "PBEsol relaxation (36 atoms, 84 k-points, 5 steps): 32 s on 16 vCPUs (AMD EPYC).", "PBEsol DFPT electron–phonon coupling with its ground state, Boltzmann resistivity and Eliashberg equations, out of memory (36 atoms, 108 k-points, 4-point q-mesh): 10 h on 60 vCPUs (AMD EPYC).", "Together these used 628 vCPU-hours."]}}